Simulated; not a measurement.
{"subject": "Diffusion of one Pt adatom on monolayer MoS₂", "series": ["Adatoms on monolayer MoS₂, in which the adatom changes", "Pt adatoms on free-standing monolayers, in which the monolayer changes"], "substrate": "The cell has Mo₁₆S₃₂ and one adatom, in 12.69 × 12.69 Å at 60°, and is 18.6 Å high. The sheet is free-standing, with no atom held, and its unstrained r²SCAN+rVV10 lattice constant is 3.172 Å. The clean slab was relaxed in each semilocal method, also from one random shake, which found nothing lower by over 0.02 eV.", "method": {"r²SCAN+rVV10": "Plane-wave PAW in the DFT code, with a cutoff of 570 eV (the middle of a smooth one), 2 × 2 k-points centred on Γ, Gaussian smearing of 0.01 eV extrapolated to zero, and a dipole correction. Spin is collinear, with a free moment. Each site and saddle is converged to 0.03 eV/Å on DFT's own forces, and each saddle's DFT curvature along its path is negative or nearly zero, unless a doubt says otherwise. Forces had an SCF tolerance of 1e-6 eV an atom, which is looser than the default. Each energy had the default, and the program's search for lower electronic states.", "rev-vdW-DF2": "Converged in the same way at its own lattice constant (-0.1%), with a cutoff of 420 eV. Its points began at r²SCAN+rVV10's, and it had no search of its own for other sites or paths.", "PBEsol": "Converged in the same way at its own lattice constant (-1.0%), with a cutoff of 420 eV. Its points began at r²SCAN+rVV10's, and it had no search of its own for other sites or paths.", "HSE06+D3(BJ)": "Single points on r²SCAN+rVV10's structures, at 420 eV, with the search for lower electronic states. D3 has its published weights, under which its coefficients can jump along a path, so the barriers are HSE06's without it. Only each route's highest saddle was repeated.", "search": "The learned potential PET-MAD-S v1.6.0 and then PET-OMAD-S v1.0.0, corrected to this case's 16 r²SCAN+rVV10 points, proposed the structures. From 6 unlike places it found 3 sites and traced 3 paths between sites. Exchange with the surface's atoms isn't covered. Every energy here is DFT's, but which sites a saddle joins, and the stability of each point in other directions, rest on that corrected potential.", "left_out": "The energies have no zero-point or thermal part, and no spin–orbit coupling. The cell is neutral, and the surface has no defects but those named."}, "known_errors": ["Against 87 measured barriers on flat faces, mostly of metals, r²SCAN+rVV10's median error is 26% (0.08 eV), more often too high than too low, which misses our mark of 20%. Between cases that share an adatom or a substrate and differ by over 0.1 eV, it has the right order in 169 of 186 pairs, with a mean error of 47% of the mean difference. The measurements have errors too, and those of different laboratories sometimes differ severalfold. Only 9 of them aren't on metals (Ge(001), Si(001), TiO2(110), graphene), and there the median error is 31% (0.09 eV), or 26% in PBEsol.", "Against 26 measured adsorption energies of metal atoms, nearly all on metals, r²SCAN+rVV10's median error is 26% (0.53 eV; always guessing the measured median gives 15%), and it binds too strongly in 21. That misses our mark of 10%.", "A harder search from other starts, begun on another potential, was made for 10 random cases of this sort. It changed 1 of 8 barriers by over 0.03 eV (+0.03 eV), and 1 more had a value in only one of the searches. Rearranged structures are only met by chance, and it met one over 0.1 eV below the usual search's lowest in none of those cases. In one its lowest site was 0.4 eV (15%) higher.", "In 5 random cases on sheets, a wider cell changed barriers by a mean of 0.01 eV (2% of their mean size) and at most 0.02 eV, and adsorption energies by a mean of 0.03 eV (1% of their mean size) and at most 0.08 eV. In 1 case the larger cell gave no barrier."], "meanings": "An adsorption energy is from the clean slab and the free atom, and is negative where the atom binds. A barrier for hopping is the highest saddle on the lowest route that was found from the adatom's lowest site to a copy of it, less that site's energy. A structure counts as rearranged, and not as a site, if an atom of the slab has left its place, or if the adatom lies over 2 Å below where it would touch the slab from above (by covalent radii).", "energies_eV": {"barrier for hopping, in the easiest direction": {"r²SCAN+rVV10": 0.653, "rev-vdW-DF2": 0.589, "PBEsol": 0.698, "HSE06": 0.633}, "adsorption energy": {"r²SCAN+rVV10": -3.106, "rev-vdW-DF2": -3.079, "PBEsol": -3.607, "HSE06+D3(BJ)": -2.999}}, "agreement_between_methods": ["The barrier for hopping spans 0.109 eV among these 4 methods, or 17% of their mean size.", "The adsorption energy spans 0.608 eV among these 4 methods, or 19% of their mean size.", "They agree on the sign of each energy that more than one of them gives."], "beyond_DFT": "RPA single points on r²SCAN+rVV10's structures put the easiest hop's saddle +0.65 eV from the site. They take PBEsol's orbitals without spin, a cutoff of 570 eV, a screening cutoff of 300 eV and the same k-mesh, and their convergence in those wasn't tested.", "rates_per_second": {"about": "At 25, 100, 250 and 400 °C, for crossing one copy of that saddle from the site that its barrier counts from, by transition-state theory with no tunnelling or recrossing. Every method takes r²SCAN+rVV10's prefactors, which treat the adatom alone, on a held slab, as a quantum harmonic oscillator. The prefactors haven't been checked against measurements, and an error of 0.1 eV in a barrier changes a rate 49-fold at 25 °C and 5.6-fold at 400 °C.", "hopping, in the easiest direction": {"prefactor": "3.9e12, 3.8e12, 3.8e12, 3.8e12 (from vibrations of 2.7, 2.7 and 4.1 THz at the site, and 2.3 and 3.4 THz across the saddle)", "r²SCAN+rVV10": "3.5e1, 5.8e3, 2.0e6, 4.9e7", "rev-vdW-DF2": "4.3e2, 4.3e4, 8.1e6, 1.5e8", "PBEsol": "6.1e0, 1.4e3, 7.2e5, 2.3e7", "HSE06": "7.7e1, 1.1e4, 3.0e6, 6.9e7", "fastest_over_slowest": "70, 30, 11, 6.5"}}, "routes_in_r²SCAN+rVV10": {"barrier for hopping, in the easiest direction": "Routes of this height span the whole plane. On the corrected potential one of them has 1 move, of 3.2 Å, and advances by (3.2, 0.0) Å."}, "sites_and_saddles_in_r²SCAN+rVV10": {"lowest site": {"place": "the site above Mo", "nearest_neighbours_A": "3 S at 2.28, 1 Mo at 2.71", "height_over_the_clean_slab's_outermost_atom_A": 1.21, "most_displaced_atom_of_the_slab": "S, by 0.17 Å", "adatom's_Bader_charge_e": 0.09, "adatom's_Hirshfeld_moment_muB": 0.0, "highest_filled_and_lowest_empty_level_at_the_sampled_k_points_from_the_vacuum_eV": {"r²SCAN+rVV10": [-5.75, -4.12], "HSE06+D3(BJ)": [-6.01, -3.8]}, "atoms_around_the_adatom_A": "Pt 0.00 0.00 0.00; S 0.00 -1.98 -1.13; S -1.71 0.99 -1.13; S 1.71 0.99 -1.13; Mo 0.00 0.00 -2.71; S -3.18 -1.84 -1.21; S 3.18 -1.84 -1.21; S 0.00 3.67 -1.21"}, "saddle of the hop": {"energy_over_the_lowest_site_eV": 0.653, "place": "0.3 Å from a hexagon's centre", "nearest_neighbours_A": "2 S at 2.26, 1 S at 2.54", "height_over_the_clean_slab's_outermost_atom_A": 1.47, "most_displaced_atom_of_the_slab": "S, by 0.05 Å", "adatom's_Bader_charge_e": 0.11, "adatom's_Hirshfeld_moment_muB": 0.0, "highest_filled_and_lowest_empty_level_at_the_sampled_k_points_from_the_vacuum_eV": {"r²SCAN+rVV10": [-5.65, -4.43], "HSE06+D3(BJ)": [-5.88, -4.14]}, "adatom's_rough_share_of_the_motion_along_the_path": 0.93, "atoms_around_the_adatom_A": "Pt 0.00 0.00 0.00; S 1.37 -1.08 -1.44; S -0.25 1.73 -1.44; S -1.81 -1.05 -1.44; Mo 1.36 0.79 -3.01; Mo -1.82 0.79 -3.01; Mo -0.22 -1.97 -3.01; S 2.95 1.70 -1.46; S -0.23 -3.80 -1.46; S -3.41 1.70 -1.46"}, "other site 1": {"energy_over_the_lowest_site_eV": 0.634, "place": "a hexagon's centre", "nearest_neighbours_A": "3 S at 2.31", "height_over_the_clean_slab's_outermost_atom_A": 1.41, "most_displaced_atom_of_the_slab": "S, by 0.06 Å", "adatom's_Bader_charge_e": 0.13, "adatom's_Hirshfeld_moment_muB": 0.0, "highest_filled_and_lowest_empty_level_at_the_sampled_k_points_from_the_vacuum_eV": {"r²SCAN+rVV10": [-5.72, -4.45]}, "atoms_around_the_adatom_A": "Pt 0.00 0.00 0.00; S 1.62 -0.93 -1.37; S 0.00 1.87 -1.37; S -1.62 -0.93 -1.37; Mo 0.00 -1.84 -2.94; Mo 1.59 0.92 -2.94; Mo -1.59 0.92 -2.94; S 0.00 -3.67 -1.40; S 3.18 1.84 -1.40; S -3.18 1.84 -1.40"}}, "clean_surface": {"band_edges_on_a_Γ_centred_3x3_mesh_from_the_vacuum_eV": {"r²SCAN+rVV10": [-6.16, -4.39], "HSE06+D3(BJ)": [-6.38, -4.23]}, "the_same_at_the_k_points_of_the_adatom's_runs,_which_can_miss_the_edges": {"r²SCAN+rVV10": [-6.16, -4.2], "HSE06+D3(BJ)": [-6.42, -4.01]}}, "free_atom": {"moment_muB": {"r²SCAN+rVV10": 2.0, "rev-vdW-DF2": 2.0, "PBEsol": 2.0, "HSE06+D3(BJ)": 2.0}, "has_fractional_occupations_in": ["rev-vdW-DF2", "PBEsol"]}, "run_times": ["r²SCAN+rVV10 scan of a sheet's lattice constant in the DFT code (3 atoms): 13 s on 8 vCPUs (AMD EPYC).", "r²SCAN+rVV10 relaxation of a clean slab (48 atoms): 111 s on 16 vCPUs (AMD EPYC).", "search for sites and paths on the learned potential PET-MAD-S v1.6.0 (49 atoms): 47 s on 8 vCPUs (AMD EPYC).", "r²SCAN+rVV10 single points that steer the search in the DFT code, 4 runs (49 atoms): 89 to 100 s each on 16 vCPUs (AMD EPYC).", "search for sites and paths on the learned potential PET-OMAD-S v1.0.0, corrected to the DFT points so far, 4 runs (49 atoms): 70 to 199 s each on 8 vCPUs (AMD EPYC).", "r²SCAN+rVV10 points that settle a minimum, and its search for lower states, in the DFT code, 2 runs (49 atoms): 203 to 243 s each on 16 vCPUs (AMD EPYC).", "r²SCAN+rVV10 points that settle a saddle, and its search for lower states, in the DFT code (49 atoms): 226 s on 16 vCPUs (AMD EPYC).", "r²SCAN+rVV10 single point of a clean slab, with the search for lower states, in the DFT code (48 atoms): 135 s on 16 vCPUs (AMD EPYC).", "r²SCAN+rVV10 states of a free atom in the DFT code (1 atoms): 323 s on 8 vCPUs (AMD EPYC).", "r²SCAN+rVV10 single point of a clean slab, for its band edges, in the DFT code (48 atoms): 6 s on one H200.", "r²SCAN+rVV10 single points for the adatom's vibrations in the DFT code, 2 runs (49 atoms): 227 to 256 s each on 16 vCPUs (Intel Xeon).", "rev-vdW-DF2 scan of a sheet's lattice constant in the DFT code (3 atoms): 16 s on 8 vCPUs (AMD EPYC).", "rev-vdW-DF2 relaxation of a clean slab, 2 runs (48 atoms): 12 to 43 s each on 16 vCPUs (AMD EPYC).", "rev-vdW-DF2 single point of a clean slab, with the search for lower states, in the DFT code (48 atoms): 37 s on 16 vCPUs (AMD EPYC).", "rev-vdW-DF2 states of a free atom in the DFT code (1 atoms): 41 s on 8 vCPUs (AMD EPYC).", "rev-vdW-DF2 points that settle a minimum, and its search for lower states, in the DFT code (49 atoms): 116 s on 16 vCPUs (Intel Xeon).", "rev-vdW-DF2 points that settle a saddle, and its search for lower states, in the DFT code (49 atoms): 176 s on 16 vCPUs (Intel Xeon).", "PBEsol scan of a sheet's lattice constant in the DFT code (3 atoms): 12 s on 8 vCPUs (AMD EPYC).", "PBEsol relaxation of a clean slab, 2 runs (48 atoms): 7 to 41 s each on 16 vCPUs (AMD EPYC).", "PBEsol single point of a clean slab, with the search for lower states, in the DFT code (48 atoms): 29 s on 16 vCPUs (AMD EPYC).", "PBEsol states of a free atom in the DFT code (1 atoms): 16 s on 8 vCPUs (AMD EPYC).", "PBEsol points that settle a minimum, and its search for lower states, in the DFT code (49 atoms): 59 s on 16 vCPUs (Intel Xeon).", "PBEsol points that settle a saddle, and its search for lower states, in the DFT code (49 atoms): 114 s on 16 vCPUs (AMD EPYC 9755).", "HSE06+D3(BJ) single point of a clean slab, with the search for lower states, in the DFT code (48 atoms): 26 s on one H100.", "HSE06+D3(BJ) states of a free atom in the DFT code (1 atoms): 63 s on 8 vCPUs (AMD EPYC).", "HSE06+D3(BJ) single point of a clean slab, for its band edges, in the DFT code (48 atoms): 9 s on one H100.", "HSE06+D3(BJ) single points, with the search for lower states, in the DFT code (49 atoms): 1,260 s on 32 vCPUs (AMD EPYC 9755).", "RPA single points on PBEsol's orbitals in the DFT code (49 atoms): 507 s on one H200."]}